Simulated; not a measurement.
{"formula": "C12H23N2P", "space_group": "Cmc2_1", "property": "band gap", "method": {"name": "HSE06, without phonons or spin–orbit coupling, but for the values that name the coupling", "program": "dft", "known_error": "In our tests on crystals of molecules or rare-gas atoms, HSE06's gap was 2 to 4.6 eV narrower than our G₀W₀'s and 3.8 narrower than one measured band gap, though 0.3 above one edge of absorption."}, "structure": {"cell": {"a": 10.674, "b": 12.198, "c": 10.099}, "sites": [["C", "4a", 0, 0.021, 0], ["C", "4a", 0, 0.057, 0.3997], ["C", "4a", 0, 0.168, 0.4222], ["C", "4a", 0, 0.2143, 0.5588], ["C", "8b", 0.1469, 0.4088, 0.2294], ["C", "8b", 0.1601, 0.3537, 0.0942], ["C", "8b", 0.1606, 0.4669, 0.713], ["C", "8b", 0.2511, 0.367, 0.3214], ["H", "4a", 0, 0.027, 0.2988], ["H", "4a", 0, 0.1487, 0.6317], ["H", "4a", 0, 0.1996, 0.2279], ["H", "8b", 0.0823, 0.2658, 0.5746], ["H", "8b", 0.0918, 0.3849, 0.0235], ["H", "8b", 0.098, 0.4362, 0.6361], ["H", "8b", 0.151, 0.2646, 0.0991], ["H", "8b", 0.1417, 0.4228, 0.8051], ["H", "8b", 0.158, 0.1143, 0.777], ["H", "8b", 0.2531, 0.3726, 0.054], ["H", "8b", 0.2458, 0.2783, 0.3357], ["H", "8b", 0.2478, 0.4066, 0.4184], ["H", "8b", 0.2568, 0.4477, 0.6829], ["P", "4a", 0, 0.3796, 0.3264], ["N", "4a", 0, 0.09, 0.0798], ["N", "4a", 0, 0.2378, 0.3181]], "relaxed_in": "r²SCAN+rVV10", "starting_structure": "a measured one from the Crystallography Open Database"}, "values": {"band_gap_eV": 4.62, "gap_type": "direct", "valence_top_at": "Γ", "conduction_bottom_at": "Γ", "least_direct_gap_eV": 4.62, "band_gap_with_spin_orbit_eV": 4.62}, "ground_state": {"method": "r²SCAN+rVV10", "program": "dft", "energy_above_hull_meV_per_atom": 119, "band_gap_eV": 3.79, "magnetic_order": "none"}, "notes_on_the_results": {"notes": ["Spin–orbit coupling doesn't change the gap in r²SCAN on this structure, and so is taken not to change HSE06's.", "The remaining notes are on the crystal's structure and ground state.", "Its volume ends 7% smaller than in the measured structure from which it began. The calculation leaves out thermal and zero-point expansion."]}, "run_times": {"this_property": ["HSE06 single point with band energies (76 atoms, 8 k-points, bands at 3 k-points): 24 s on 16 vCPUs (AMD EPYC).", "r²SCAN single point, 2 runs (76 atoms): 10 s (16 k-points) and 18 s (60 k-points) on 16 vCPUs (AMD EPYC).", "r²SCAN single point with band energies, 2 runs (76 atoms, 16 k-points): 8 s (bands at 4 k-points) and 24 s (bands at 34 k-points) on 16 vCPUs (AMD EPYC).", "r²SCAN+SOC single point with band energies (76 atoms, 16 k-points, with a search for the band edges over many further k-points): 1.7 min on 16 vCPUs (AMD EPYC).", "Together these used 50 vCPU-minutes.", "Of these, the runs added for a study of the band edges with spin–orbit coupling (methods run: r²SCAN, r²SCAN+SOC) used 44 vCPU-minutes.", "A calculation may also rest on runs that weren't added for it."]}}